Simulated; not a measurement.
{"title": "Cl* + H* → HCl(g), with one atom from each of two neighbouring top atoms that aren't dimerised (GeH–Cl and GeH–H) on otherwise H-covered Ge(001)-2×1, strained by −3.0% in its plane", "sort": "recombinative desorption", "process": "epitaxy on Ge from the vapour, or its doping, pretreatment or contamination", "equation": "Cl* + H* → HCl(g)", "surface": "H-covered Ge(001)-2×1, strained by −3.0% in its plane: rows of dimers, of which one in eight is opened into two units like those of the dihydride. Each dangling bond bears H, except at the reacting site. The site is two neighbouring top atoms that aren't dimerised (Ge and Ge), of which the first bears Cl and the second H. Each also has an outer H. In this step one atom leaves each of the two, so that they can dimerise. Both can instead leave one of them, which for H₂ on Si has a far lower barrier, so this needn't be the face's own. In the equation, * marks a group on the surface.", "series": [{"series": "recombinative desorption, as the strain changes (reaction: Cl* + H* → HCl(g); crystal: Ge; face: (001)-2×1; cover of the other sites: H; with one atom from each of two neighbouring top atoms that aren't dimerised (GeH–Cl and GeH–H))", "what_changes": "the strain", "here": "strained by −3.0% in its plane"}, {"series": "recombinative desorption, as the crystal changes (reaction: Cl* + H* → HCl(g); face: (001)-2×1; cover of the other sites: H; site: two neighbouring top atoms that aren't dimerised; strain: strained by −3.0% in its plane)", "what_changes": "the crystal", "here": "Ge, with one atom from each of two neighbouring top atoms that aren't dimerised (GeH–Cl and GeH–H)"}, {"series": "recombinative desorption, as the site changes (reaction: Cl* + H* → HCl(g); crystal: Ge; face: (001)-2×1; cover of the other sites: H; strain: strained by −3.0% in its plane)", "what_changes": "the site", "here": "with one atom from each of two neighbouring top atoms that aren't dimerised (GeH–Cl and GeH–H)"}, {"series": "recombinative desorption, as the reaction changes (crystal: Ge; face: (001)-2×1; cover of the other sites: H; site: two neighbouring top atoms that aren't dimerised; strain: strained by −3.0% in its plane)", "what_changes": "the reaction", "here": "Cl* + H* → HCl(g), with one atom from each of two neighbouring top atoms that aren't dimerised (GeH–Cl and GeH–H)"}], "method": {"slab": "The slab has 7 atomic layers, and was built, before its strain, at the bulk's r²SCAN+rVV10 lattice constants. Its lowest two layers are held, as is the underside's ending of H. The top's reconstruction and cover were chosen, and weren't tested against others. For this record DFT relaxed all but the 64 held atoms of the slab's 162 (Ge₁₁₂H₄₉Cl), in a periodic cell of 15.52 by 15.52 Å at 90° (2.41 nm²) that is 25 Å high.", "dft": "Plane-wave PAW DFT in our DFT code, with a cutoff of 510 eV (around which the plane waves fade out), the single k-point (0.25, 0.25), Gaussian smearing of 0.02 eV and a dipole correction. Each gas is one molecule in a box, at the same cutoff. Structures were converged on r²SCAN+rVV10's own forces, to 0.03 eV/Å unless a doubt says otherwise, by our optimiser, in which a learned potential only chooses the next point. Each energy is then a single point with a search for lower electronic states, magnetic ones included. The values in HSE06-D3(BJ), rev-vdW-DF2 and RPBE are such single points on r²SCAN+rVV10's structures, and not those methods' own minima or saddles. RPBE has no dispersion term, so can put a state that dispersion binds, as it does a large adsorbed molecule, far too high.", "search": "Paths were searched with the potential PET-MAD (PET-MAD-S 1.6, learned from r²SCAN without spin), with D3(BJ) added. From 1 choice of reacting atoms it relaxed 95 poses with the bonds half made, tried to climb from 1 of them to saddles, and drove the bonds from 10 other starts, and found 11 paths, repeats included. One of the lowest paths was then tried in DFT. Each saddle has a negative curvature in DFT, and was followed down on both sides. A lower path, or another reaction altogether, may exist.", "clusters": "A value “on a cluster” is the slab's in HSE06-D3(BJ), plus the named method's less HSE06-D3(BJ)'s on H15ClGe9, which is cut from each structure around the reacting atoms, with H on its 12 cut bonds. A gas is its own cluster. Those runs are our DFT code's, all-electron and scalar-relativistic, with the functionals in x2c-TZVPPall with added diffuse functions, and with no counterpoise correction. Whatever the cluster leaves out, such as most of a molecule's binding by dispersion, stays the hybrid's. As a test of the cut, the change from r²SCAN+rVV10 to HSE06-D3(BJ) in the barrier differs by 0.03 eV between cluster and slab, or 2% of that value.", "zero_point_terms": "They are harmonic, from the vibrations of 10 atoms at and around the reacting bonds, with all the others held. Each is for r²SCAN+rVV10's own states, and needn't suit a method whose value is between others."}, "known_errors": ["This sort of step missed our check against measurements. Against 6 measured barriers to the desorption of H₂ from Si, Ge and diamond, and of HCl and HBr from Ge, with zero-point terms added and the lowest of our mechanisms for each, r²SCAN+rVV10 was off by 0.33 eV on average (15% of their mean size), and too high in 4. On the same structures the error was 0.34 eV (15%) in HSE06-D3(BJ), 0.43 eV (19%) in rev-vdW-DF2, 0.49 eV (21%) in RPBE. Of 8 differences over 0.3 eV between those cases, r²SCAN+rVV10 had the right sign in 8, and was off by 0.63 eV (39%) on average. Most of the references rest on desorption peaks with an assumed prefactor, and are uncertain by about 15%. The largest misses, on diamond, are each for one mechanism. ", "In 94 random steps of this kind, a second search with two to four times the tries found a path more than 0.1 eV lower, or one with no barrier, in 6, where barriers averaged 1.0 eV. Six slower ones hadn't ended, and neither search can find a mechanism that wasn't among its routes.", "On our structures, mostly of non-metals, VASP's single points repeated 133 of r²SCAN+rVV10's barriers to 0.008 eV on average (1% of their mean size), and 159 reaction energies to 0.012 eV (1%). A finer k-mesh moved such values by under 0.01 eV on average (under 1%), and by 0.17 eV at most.", "Energies are electronic ones, extrapolated to no smearing, with no zero-point, thermal or entropy terms and no spin–orbit coupling. They hold for this slab and coverage, and the slab's size wasn't varied for this case."], "reacting_bonds": {"site_and_mechanism": "the two groups join and leave", "bonds_to_form": ["Cl162–H161"], "bonds_to_break": ["Ge12–H161"], "pairs_that_the_search_drew_together": ["Ge11–Ge12"], "bonds_free_to_break_or_stay": ["Ge11–Cl162"]}, "outcome": "One saddle was found on the path.", "values": [{"quantity": "barrier"}, {"quantity": "reverse barrier"}, {"quantity": "reaction energy", "definition": "The energy of the products apart less that of the surface before the step. It's negative where the step releases energy. The surface after was relaxed from this path's end, and may not be in its lowest form.", "eV": {"r²SCAN+rVV10": 0.51, "HSE06-D3(BJ)": 0.53, "rev-vdW-DF2": 0.45, "RPBE": 0.05, "ωB97M-V on a cluster": 0.55}, "agreement": "The slab's 3 methods with dispersion agree on the sign, and span 0.08 eV, or 16% of r²SCAN+rVV10's value. RPBE, without dispersion, has the same sign as r²SCAN+rVV10.", "zero_point_term_to_add_eV": {"r²SCAN+rVV10": -0.06}}, {"quantity": "reaction energy before anything leaves", "definition": "The energy of the path's end less that of the surface before the step.", "eV": {"r²SCAN+rVV10": 0.36, "HSE06-D3(BJ)": 0.34, "rev-vdW-DF2": 0.31, "RPBE": 0.13, "ωB97M-V on a cluster": 0.4}, "agreement": "The slab's 3 methods with dispersion agree on the sign, and span 0.05 eV, or 14% of r²SCAN+rVV10's value. RPBE, without dispersion, has the same sign as r²SCAN+rVV10.", "zero_point_term_to_add_eV": {"r²SCAN+rVV10": -0.03}}, {"quantity": "desorption energy of what leaves", "definition": "The energy of the products apart less that of the path's end. It includes the surface's relaxation afterwards, and no barrier to it was searched for.", "eV": {"r²SCAN+rVV10": 0.16, "HSE06-D3(BJ)": 0.19, "rev-vdW-DF2": 0.14, "RPBE": -0.07, "ωB97M-V on a cluster": 0.15}, "agreement": "The slab's 3 methods with dispersion agree on the sign, and span 0.05 eV, or 31% of r²SCAN+rVV10's value. RPBE, without dispersion, has the opposite sign to r²SCAN+rVV10.", "zero_point_term_to_add_eV": {"r²SCAN+rVV10": -0.03}}], "states": {"about": "All of these are r²SCAN+rVV10's, unless a key names another method. An atom's number is its place in the cell, and a bonded neighbour is any atom within about 1.3 times the sum of the covalent radii, which at a saddle can be a mere contact. Energies count from the surface before the step, with any arriving gas far away. An imaginary wavenumber is from DFT's curvature along a direction that the optimiser's model gave, so its size is a lower limit. Stiff vibrations are the harmonic ones above 1300 cm⁻¹, of the atoms around the reacting bonds alone. Bader's charges are left out where their basins were doubtful, and on a slab with covalent bonds between like atoms, where their signs can mislead. Löwdin's are on another scale, and are too positive by the electrons that their orbitals miss, as their mean shows. A slab's gap and edges are those of the whole thin slab at its k-points, surface states and underside included, so they aren't the material's own. Those points omit Γ, so they can overstate even the slab's gap, and serve only to compare states. Where a molecule has no bound empty level, its LUMO is a state of its box. The dipole is the whole cell's, and is positive where its positive end is on top.", "in_order": [{"state": "the surface before the step", "is": "a minimum", "energy_eV": 0.0, "lengths_Å": {"Cl162–H161": 2.64, "Ge12–H161": 1.52, "Ge11–Ge12": 4.4, "Ge11–Cl162": 2.19}, "stiff_vibrations_per_cm": [2068, 2083, 2146], "bonded_neighbours_Å": {"Ge11": "H145 1.54, Cl162 2.19, Ge23 2.41, Ge27 2.41", "Ge12": "H161 1.52, H146 1.53, Ge28 2.40, Ge24 2.40", "H161": "Ge12 1.52", "Cl162": "Ge11 2.19"}, "loewdin_charges_e": {"Ge11": 0.39, "Ge12": 0.17, "H161": -0.01, "Cl162": -0.27, "mean of all atoms": 0.03}, "gap_eV": {"r²SCAN+rVV10": 1.8, "HSE06-D3(BJ)": 2.2}, "band_edges_from_the_vacuum_eV": {"r²SCAN+rVV10": {"highest_filled": -5.09, "lowest_empty": -3.29}, "HSE06-D3(BJ)": {"highest_filled": -5.27, "lowest_empty": -3.07}}, "dipole_e_Å": 0.05}, {"state": "the path's start", "is": "a minimum", "energy_eV": 0.0, "lengths_Å": {"Cl162–H161": 2.63, "Ge12–H161": 1.52, "Ge11–Ge12": 4.38, "Ge11–Cl162": 2.19}}, {"state": "the saddle", "is": "a saddle", "energy_eV": 1.9, "lengths_Å": {"Cl162–H161": 1.47, "Ge12–H161": 1.92, "Ge11–Ge12": 3.33, "Ge11–Cl162": 2.85}, "angles_deg": {"Ge12–H161–Cl162": 172, "Ge11–Cl162–H161": 60}, "imaginary_wavenumber_per_cm": 468, "stiff_vibrations_per_cm": [1979, 2034], "bonded_neighbours_Å": {"Ge11": "H145 1.54, Ge27 2.40, Ge23 2.41", "Ge12": "H146 1.55, H161 1.92, Ge24 2.41, Ge28 2.42", "H161": "Cl162 1.47, Ge12 1.92", "Cl162": "H161 1.47"}, "loewdin_charges_e": {"Ge11": 0.32, "Ge12": -0.06, "H161": 0.15, "Cl162": -0.27, "mean of all atoms": 0.03}, "gap_eV": {"r²SCAN+rVV10": 1.02, "HSE06-D3(BJ)": 1.42}, "dipole_e_Å": -0.04}, {"state": "the path's end", "is": "a minimum", "energy_eV": 0.36, "lengths_Å": {"Cl162–H161": 1.29, "Ge12–H161": 2.89, "Ge11–Ge12": 2.48, "Ge11–Cl162": 4.05}, "stiff_vibrations_per_cm": [1978, 2071, 2815], "bonded_neighbours_Å": {"Ge11": "H145 1.53, Ge23 2.41, Ge27 2.42, Ge12 2.48", "Ge12": "H146 1.55, Ge24 2.41, Ge28 2.42, Ge11 2.48", "H161": "Cl162 1.29", "Cl162": "H161 1.29"}, "loewdin_charges_e": {"Ge11": 0.09, "Ge12": 0.09, "H161": 0.26, "Cl162": -0.19, "mean of all atoms": 0.03}, "gap_eV": {"r²SCAN+rVV10": 1.77, "HSE06-D3(BJ)": 2.17}, "dipole_e_Å": 0.1}, {"state": "the surface after the step", "is": "a minimum", "lengths_Å": {"Ge11–Ge12": 2.48}, "stiff_vibrations_per_cm": [2056, 2062], "bonded_neighbours_Å": {"Ge11": "H145 1.54, Ge23 2.41, Ge27 2.42, Ge12 2.48", "Ge12": "H146 1.54, Ge24 2.42, Ge28 2.42, Ge11 2.48"}, "loewdin_charges_e": {"Ge11": 0.1, "Ge12": 0.1, "mean of all atoms": 0.03}, "gap_eV": {"r²SCAN+rVV10": 1.77, "HSE06-D3(BJ)": 2.17}, "band_edges_from_the_vacuum_eV": {"r²SCAN+rVV10": {"highest_filled": -4.94, "lowest_empty": -3.17}, "HSE06-D3(BJ)": {"highest_filled": -5.12, "lowest_empty": -2.95}}, "dipole_e_Å": 0.25}, {"state": "the leaving gas", "is": "a molecule of HCl", "lengths_Å": {"Cl162–H161": 1.28}, "stiff_vibrations_per_cm": [2968], "bonded_neighbours_Å": {"H161": "Cl162 1.28", "Cl162": "H161 1.28"}, "loewdin_charges_e": {"H161": 0.28, "Cl162": -0.19, "mean of all atoms": 0.05}, "homo_lumo_gap_eV": {"r²SCAN+rVV10": 7.77, "HSE06-D3(BJ)": 8.29}}]}, "structures": {"about": "Positions in Å of the reacting groups and the atoms that hold them, with the vacuum along +z. The slab is periodic in its plane, so two bonded atoms may be printed a cell apart. The minima and saddles are r²SCAN+rVV10's.", "the path's start": "Ge11 7.39 7.76 15.57; Ge12 11.77 7.76 15.65; Ge23 7.82 5.78 14.26; Ge24 11.60 5.82 14.25; Ge27 7.82 9.74 14.25; Ge28 11.60 9.70 14.25; H145 5.88 7.76 15.88; H146 13.16 7.76 16.32; H161 10.72 7.76 16.75; Cl162 8.22 7.77 17.59", "the saddle": "Ge11 7.77 7.77 15.51; Ge12 11.09 7.74 15.70; Ge23 7.87 5.75 14.21; Ge24 11.55 5.86 14.27; Ge27 7.84 9.78 14.21; Ge28 11.56 9.64 14.29; H145 6.56 7.69 16.46; H146 12.24 7.71 16.75; H161 9.71 8.16 16.98; Cl162 8.79 8.63 18.03", "the path's end": "Ge11 8.45 7.76 15.55; Ge12 10.93 7.75 15.52; Ge23 7.85 5.82 14.25; Ge24 11.55 5.80 14.24; Ge27 7.86 9.71 14.26; Ge28 11.55 9.71 14.25; H145 7.91 7.75 16.98; H146 11.52 7.74 16.95; H161 10.50 8.78 18.19; Cl162 9.81 9.62 18.88"}, "run_times": ["relaxations with the learned potential PET-MAD and D3(BJ) (162 atoms): 31 s on 8 vCPUs (AMD EPYC).", "search for the step's paths with the learned potential PET-MAD and D3(BJ) (162 atoms): 1,204 s on 16 vCPUs (Intel Xeon).", "r²SCAN+rVV10 relaxation in our DFT code, with the learned potential PET-MAD choosing the steps, 2 runs (160 to 162 atoms): 116 to 167 s each on 16 vCPUs (AMD EPYC, Intel Xeon 6975P-C).", "r²SCAN+rVV10 single point in our DFT code, with a search for lower electronic states, 6 runs (160 to 162 atoms): 261 to 1,491 s each on 16 vCPUs (AMD EPYC, AMD EPYC 9755, Intel Xeon, Intel Xeon 6975P-C, Intel Xeon Platinum 8488C).", "r²SCAN+rVV10 search for saddles and their ends in our DFT code, with the learned potential PET-MAD choosing the steps (162 atoms): 4,316 s on 16 vCPUs (Intel Xeon).", "r²SCAN+rVV10 relaxation of a molecule in our DFT code, with the learned potential PET-MAD choosing the steps (2 atoms): 20 s on 8 vCPUs (AMD EPYC 9755).", "r²SCAN+rVV10 single point of a molecule in our DFT code, with a search for lower electronic states (2 atoms): 29 s on 8 vCPUs (AMD EPYC 9755).", "rev-vdW-DF2 single point of a molecule in our DFT code, with a search for lower electronic states (2 atoms): 24 s on 8 vCPUs (AMD EPYC 9755).", "RPBE single point of a molecule in our DFT code, with a search for lower electronic states (2 atoms): 8 s on 8 vCPUs (AMD EPYC 9755).", "HSE06-D3(BJ) single point of a molecule in our DFT code, with a search for lower electronic states (2 atoms): 22 s on 8 vCPUs (AMD EPYC 9755).", "rev-vdW-DF2 single point in our DFT code, with a search for lower electronic states (162 atoms): 188 s on 16 vCPUs (Intel Xeon).", "RPBE single point in our DFT code, with a search for lower electronic states (162 atoms): 147 s on 16 vCPUs (AMD EPYC).", "HSE06-D3(BJ) single point in our DFT code, with a search for lower electronic states (162 atoms): 33 s on one H200.", "rev-vdW-DF2 single points on 3 structures in our DFT code, with a search for lower electronic states (162 atoms): 814 s on 16 vCPUs (Intel Xeon).", "RPBE single points on 3 structures in our DFT code, with a search for lower electronic states (162 atoms): 473 s on 16 vCPUs (AMD EPYC).", "a run of our DFT code that needed more memory (160 atoms): 384 s on 16 vCPUs (AMD EPYC).", "HSE06-D3(BJ) single points on 3 structures in our DFT code, with a search for lower electronic states (162 atoms): 6,310 s on 32 vCPUs (AMD EPYC 9755).", "r²SCAN+rVV10 force constants by finite differences in our DFT code, 4 runs (160 to 162 atoms): 1,177 to 4,043 s each on 16 vCPUs (AMD EPYC, Intel Xeon, Intel Xeon 6975P-C).", "r²SCAN+rVV10 force constants by finite differences in our DFT code (2 atoms): 59 s on 8 vCPUs (AMD EPYC 9755).", "single points of a molecule or a capped cluster in HSE06-D3(BJ), ωB97M-V, r²SCAN+rVV10, in a triple-zeta basis, in our DFT code, 3 runs (25 atoms): 27 to 34 s each on 16 vCPUs (AMD EPYC).", "single points of a molecule or a capped cluster in HSE06-D3(BJ), ωB97M-V, r²SCAN+rVV10, in a triple-zeta basis, in our DFT code, 2 runs (2 to 23 atoms): 10 to 87 s each on 8 vCPUs (Intel Xeon)."]}